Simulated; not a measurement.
{"formula": "La2CuInS5", "space_group": "Pnma", "property": "refractive index and optical absorption", "method": {"name": "r²SCAN by independent particles, moved to HSE06's gap, without excitons, local fields, phonons or spin–orbit coupling", "program": "dft", "known_error": "In our tests on 54 crystals with direct gaps over 1.2 eV, it missed the refractive index measured below the gap by 3% on average, while Abbe numbers were about a quarter too high, and absorption near the edge was often only half the measured."}, "notes": ["r²SCAN misplaces the f levels of La, so the transitions from or to them are unreliable.", "The onsets share the error of HSE06's gap. In our tests on 80 compounds of Cu or Ag, HSE06 missed the measured gap by 0.35 eV on average, and was usually too narrow.", "The remaining notes are on the crystal's structure and ground state.", "r²SCAN puts Cu's and Ag's filled d levels too high, so such a compound's gap is typically 0.6 to 1.1 eV too narrow, and can close."], "caution": "Some of these results are doubtful; see the notes after them.", "structure": {"cell": {"a": 11.605, "b": 3.963, "c": 16.915}, "sites": [["La", "4c", 0.0194, 0.25, 0.1784], ["La", "4c", 0.364, 0.25, 0.0925], ["Cu", "4c", 0.4134, 0.25, 0.4986], ["In", "4c", 0.3052, 0.25, 0.8609], ["S", "4c", 0.0127, 0.25, 0.694], ["S", "4c", 0.1018, 0.25, 0.9278], ["S", "4c", 0.1132, 0.25, 0.4617], ["S", "4c", 0.2594, 0.25, 0.273], ["S", "4c", 0.3182, 0.25, 0.6154]], "relaxed_in": "r²SCAN", "starting_structure": "a calculated one from the Materials Project"}, "values": {"refractive_index_at_long_wavelengths": 2.74, "electronic_permittivity": 7.53, "refractive_index_at_589_nm": 3.13, "refractive_index_at_589_nm_by_polarisation": {"along a": 3.25, "along b": 3.0, "along c": 3.13}, "birefringence_at_long_wavelengths": 0.03, "birefringence_at_589_nm": 0.251, "abbe_number": null, "onset_of_direct_absorption_at_1_per_μm_eV": 2.07, "onset_above_band_gap_eV": 0.23, "onset_of_direct_absorption_at_10_per_μm_eV": 2.82, "direct_absorption_at_589_nm_per_μm": 2.2, "efficiency_of_an_ideal_solar_cell_0.5_μm_thick_by_direct_absorption_percent": 18.6}, "ground_state": {"method": "r²SCAN", "program": "dft", "energy_above_hull_meV_per_atom": 0, "magnetic_order": "none"}, "notes_on_the_results": {"notes": ["Every transition is moved up by 0.69 eV, which makes the least direct gap 1.87 eV, as in HSE06. The band gap in HSE06 is 1.84 eV, and without phonons nothing is absorbed between the two.", "The transition across r²SCAN's least direct gap, at Γ, is forbidden or nearly so: its Kane energy 2|p|²/m is under 0.01 eV. The first transition at that point whose mean Kane energy is 1 eV or more lies 1.28 eV higher.", "Some polarisation reaches 1 per μm at 2.06 eV, and at 2.17 eV all of them do, a spread of 0.11 eV. By axis, it is first reached at 2.06 eV along a, 2.17 eV along b and 2.07 eV along c.", "Up to 9 eV, the mean ε₂, smoothed by 0.1 eV, has a peak of 9.7 at 6.5 eV.", "Light of 589 nm lies above the direct gap, so the index there is the real part of a complex one, which we haven't tested and which can change fast with the wavelength. The mean index rises by 0.2204 from 656 to 486 nm, for an Abbe number of 9.6, which doesn't count, since the crystal absorbs at or near those wavelengths.", "Sunlight (AM1.5G) offers 18.5 mA/cm² above the band gap of 1.84 eV, of which a film 500 nm thick on a mirror, with no reflection at its front, absorbs 13.2. With only the radiative loss of a perfect absorber with that gap, a film's efficiency would be 18.6%."]}, "run_times": {"this_property": ["HSE06 single point with band energies (36 atoms, 12 k-points, bands at 4 k-points): 44 s on 32 vCPUs (AMD EPYC).", "r²SCAN single point with independent-particle optics (36 atoms, 24 k-points, 410 bands, k·p interpolation between the k-points): 4.8 min on 4 vCPUs (AMD EPYC).", "r²SCAN single point with independent-particle optics (36 atoms, 24 k-points, 1 k-point for the optics, 147 empty bands): 36 s on 16 vCPUs (AMD EPYC).", "Together these used 52 vCPU-minutes."]}}